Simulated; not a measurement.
{"formula": "Ga3PSe3", "space_group": "Pmn2_1", "property": "piezoelectric response", "method": {"name": "r²SCAN, from the Berry phases and stresses of strained cells, the Born charges and the vibrations at Γ, at 0 K", "program": "dft", "known_error": "In our tests of r²SCAN on three crystals like wurtzite, d₃₃ was 2 to 20% from the measured one, and a soft crystal's coefficients, or those whose electrons' and atoms' parts largely cancel, can be much further off."}, "notes": ["The coefficients are the independent ones of one domain, in Voigt's notation, with x along a and y in the plane of a and b. e is for a held strain, and d for a free crystal. Both change sign in the inverted crystal.", "The remaining notes are on the crystal's structure and ground state.", "The gap in r²SCAN is typically 20 to 30% too narrow, by our tests."], "caution": "Some of these results are doubtful; see the notes after them.", "structure": {"cell": {"a": 3.86, "b": 15.504, "c": 5.553}, "sites": [["Ga", "2a", 0, 0.0587, 0], ["Ga", "2a", 0, 0.5683, 0.0077], ["Ga", "2a", 0, 0.8108, 0.0114], ["P", "2a", 0, 0.9368, 0.2537], ["Se", "2a", 0, 0.1916, 0.2349], ["Se", "2a", 0, 0.4329, 0.2329], ["Se", "2a", 0, 0.6889, 0.2604]], "relaxed_in": "r²SCAN", "starting_structure": "a calculated one, made by putting other elements into a structure from the Materials Project or the Crystallography Open Database and relaxing it with the learned potential PET-OMat"}, "values": {"largest_longitudinal_e_C_per_m2": 0.24, "largest_longitudinal_d_pC_per_N": 2.8, "largest_shear_d_pC_per_N": 6.2, "size_of_hydrostatic_d_pC_per_N": 1.6, "largest_longitudinal_g_mV_m_per_N": 27.5, "largest_thickness_coupling_k2_percent": 0.6, "largest_shear_thickness_coupling_k2_percent": 1.4, "largest_clamped_film_e31f_C_per_m2": 0.18, "largest_harvesting_figure_GPa": 0.34, "e_C_per_m2": {"e15": 0.24, "e24": 0.18, "e31": 0.14, "e32": 0.07, "e33": 0.03}, "d_pC_per_N": {"d15": 6.2, "d24": 5.4, "d31": 1.3, "d32": 0.8, "d33": -0.5}, "elastic_constants_GPa": {"C11": 115, "C12": 8.9, "C13": 29.2, "C22": 90.9, "C23": 28.2, "C33": 71.0, "C44": 33.5, "C55": 38.6, "C66": 14.0}}, "ground_state": {"method": "r²SCAN", "program": "dft", "energy_above_hull_meV_per_atom": 6, "magnetic_order": "none"}, "notes_on_the_results": {"notes": ["The longitudinal e is largest in size along (x, y, z) = (0.81, 0.00, 0.59), at +0.24 C/m². Of that, +0.76 comes from the electrons with the atoms held, and −0.52 from the atoms' shifts, to which the vibration at 202 cm⁻¹ (54% Se and 46% Ga, by kinetic energy) gives −0.26.", "A plate's most nearly longitudinal thickness vibration has a coupling k² of up to 0.6%, with the plate's normal along (x, y, z) = (0.63, 0.53, 0.57). Along it, the static permittivity with the cell held is 10.7, and the stiffness against stretching is 85 GPa. A shear thickness vibration's k² is up to 1.4%, with the normal along a. Its motion is along (x, y, z) = (0.00, 0.00, 1.00), with an e of 0.24 C/m² in size and a stiffness at zero field of 38.6 GPa. The static permittivity along that normal is 12.1.", "In a film that its substrate holds in the plane, the transverse coefficient e₃₁,f, which is the charge on its faces for a stretch in the plane, is up to 0.18 C/m² in size, with the film's normal along (x, y, z) = (0.80, 0.00, 0.59). With that normal, e₃₁,f is −0.18 C/m² for a stretch along (x, y, z) = (−0.59, 0.00, 0.80), against −0.01 for one across that. Of the −0.18, −0.54 comes from the electrons with the atoms held, and +0.36 from the atoms' shifts, to which the vibration at 202 cm⁻¹ (54% Se and 46% Ga, by kinetic energy) gives +0.29. The harvesting figure e₃₁,f²/ε is up to 0.34 GPa, with the normal along (x, y, z) = (0.80, 0.00, 0.61), where the film's relative permittivity is 11.3.", "In size, the largest longitudinal d is 2.8 pC/N, along (x, y, z) = (0.83, 0.00, 0.56). The largest voltage coefficient g of a plate with electrodes on its faces, which is d over the free crystal's permittivity, both along its normal, is 27.5 mV m/N, along (x, y, z) = (0.81, 0.00, 0.58). The largest shear coefficient of any cut is 6.2 pC/N in size, with the field along a, and the shear in a plane that contains the field. The hydrostatic coefficient, which is the polarisation that an equal pressure on all sides gives, is 1.6 pC/N in size. For a field along the polar axis, in whichever sense gives the larger result, the least of the three principal strain coefficients is −0.5 pC/N. That is no further from zero than its error of 0.8 pC/N, so its sign isn't settled.", "The electrons' and the atoms' parts largely cancel, so e and the figures that follow from it are rough."]}, "run_times": {"this_property": ["r²SCAN DFPT Γ-point phonons, permittivity and Born charges with their ground state (14 atoms, 70 k-points, 240-point k-mesh for the density and further k-points of its own for the field's response): 3.3 min on 16 vCPUs (AMD EPYC).", "r²SCAN single point with Berry-phase polarisation (14 atoms, 162 k-points): 58 s on 4 vCPUs (AMD EPYC).", "r²SCAN single point with Berry-phase polarisation, 6 runs (14 atoms, 162 k-points): 18 to 22 s each on 16 vCPUs (AMD EPYC), summing to 1.9 min.", "Together these used 88 vCPU-minutes."]}}